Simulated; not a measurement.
{"formula": "Sc2O2S", "space_group": "P6_3/mmc", "property": "point defect", "of": {"defect": "F on O's site"}, "method": {"name": "r²SCAN supercell at one k-point, searched from several starting structures in PBEsol, corrected for its size, and set against HSE06's band edges", "program": "VASP 6.6.1, with our DFT code for the band edges and the permittivity, and pydefect 0.10.1 for the correction", "known_error": "Twenty donors' levels were 0.15 eV from measured ones on average, but the seven deeper than 0.1 eV were 0.4 off and the worst 1.4; formation energies were 0.5 eV off for Schottky and Frenkel pairs, nearly all in halides, and a like calculation of neutral oxygen vacancies was 0.8 eV off."}, "notes": ["Charges from +1 to −1 were calculated, in a supercell of 90 atoms whose images lie 10.6 Å apart. There, at one mean-value k-point, away from Γ, VASP relaxed ten defect structures with PBEsol, and then, with r²SCAN, the best at each charge that the defect held. A relaxation stops, often at its first step in the second functional, once it is predicted to gain under 4 meV more in the first or 8 meV in the second, and that gain is counted. One that runs out of steps may have up to 50 meV left. The size correction (after Kumagai and Oba) uses a static permittivity of 15.2 to 19.6 by axis.", "The remaining notes are on the crystal's structure and ground state.", "The gap in r²SCAN is typically 20 to 30% too narrow, by our tests."], "caution": "Some of these results are doubtful; see the notes after them.", "values": {"host_band_gap_eV": 3.18, "stable_charges": [1, 0], "further_charges_may_be_stable": true, "transition_levels": [{"charges": "+1/0", "above_valence_band_eV": null, "below_conduction_band_eV": null}], "formation_energy_with_fermi_level_at_valence_band_top_eV": {"+1": -1.99, "0": null}, "formation_energy_with_fermi_level_in_mid_gap_eV": -0.4, "growth_for_these_energies": {"favours_the_defect": "most", "chemical_potentials_from_elements_at_0_K_eV": {"F": -5.35, "O": -5.53}, "in_equilibrium_with": ["solid Sc₂O₃ from the Materials Project", "solid Sc₅S₆ from Alexandria", "solid ScOF from the Materials Project"]}}, "structure": {"cell": {"a": 3.528, "c": 12.543}, "sites": [["Sc", "4f", "1/3", "2/3", 0.1065], ["O", "4f", "1/3", "2/3", 0.5652], ["S", "2b", 0, 0, 0.25]], "relaxed_in": "r²SCAN", "starting_structure": "a measured one from the Crystallography Open Database"}, "ground_state": {"method": "r²SCAN", "program": "our DFT code", "energy_above_hull_meV_per_atom": 0, "magnetic_order": "none"}, "notes_on_the_results": {"notes": ["Aligned by the mean electrostatic potential, HSE06's valence-band top lies 0.35 eV below r²SCAN's, and its conduction-band bottom 0.47 eV above r²SCAN's, whose gap is 2.36 eV with the supercell's settings. Unless it is said below, a deep level stays put while those edges move, so its depth changes by that edge's shift.", "The level (+1/0) isn't settled: at a charge of 0, the search for a trapped electron found only one that has at most a quarter of its orbital on any one atom, and whose depth this method can't give. It isn't known whether the defect can turn negative.", "At a charge of +1, it has 4 Sc at 2.20 to 2.35 Å and 3 O at 2.57 Å, where O had 4 Sc at 2.10 to 2.15 Å and 3 O at 2.61 Å.", "At a charge of −1 the extra electrons spread widely from each of the search's usual starting structures that settled in PBEsol, whose conduction band lies too low. So four distorted starting structures were relaxed again at a k-point where that band lies 0.45 eV higher. None gave a settled structure with those electrons localised in the gap. A DX centre isn't ruled out.", "These further numbers aren't settled. At a charge of 0 the search for a trapped electron found one that is bound by 0.18 eV, but only 23% of it lies on its leading atom. The distortion that traps the electron costs 0.41 eV, so that its light would peak at 2.60 eV.", "These numbers aren't settled, and are only for information. With the Fermi level at the valence-band top, the formation energy came out at 1.16 eV or less at a charge of 0. A bound isn't a run's energy, but that of the next charge with a weakly bound carrier added.", "F₂ and O₂ are taken as no richer than at 1000 K and 1 bar, and all else is at 0 K. With the Fermi level less than 1.99 eV above the valence-band top its energy is below zero, so it would form until it had pushed the Fermi level back.", "Only the nearest neighbours are listed, so longer bonds may be left out. HSE06 often makes so wide a gap too narrow, by a few tenths of an eV or, in the widest, by over 2 eV, so levels may lie further from one edge or both than is given, and one just inside the true gap may be missed. The edges' error also passes into the formation energies of charged states, and of those with a shallow or localised carrier."]}, "run_times": {"this_property": ["Our DFT code, r²SCAN single point (10 atoms, 98 k-points): 7 s on 4 vCPUs (AMD EPYC).", "Our DFT code, HSE06 single point with band energies (10 atoms, 98 k-points, bands at 1 k-point): 37 s on 16 vCPUs (AMD EPYC).", "Our DFT code, r²SCAN single point with band energies (10 atoms, 192 k-points, bands at 4 k-points): 7 s on 4 vCPUs (AMD EPYC).", "Our DFT code, r²SCAN DFPT Γ-point phonons, permittivity and Born charges with their ground state (10 atoms, 98 k-points, further k-points of its own for the field's response): 21 s on 16 vCPUs (AMD EPYC).", "pydefect, finite-size charge corrections, 13 runs: 2 to 4 s each on 4 vCPUs (AMD EPYC), summing to 30 s.", "Its runs, timed or not, include those on the perfect crystal, and any on an element, but not those behind its hull of competing phases."]}}